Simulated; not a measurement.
{"formula": "Nb5VRu4", "space_group": "P4/mmm", "property": "electric field gradients and quadrupole couplings", "method": {"name": "r²SCAN", "program": "dft", "known_error": "In our tests on 74 crystals, none a known magnet or with a U, 83 quadrupole couplings lay typically 10% from the measured ones, but small ones can be far off, and in four salts with nearly degenerate d orbitals Fe's Mössbauer splittings were mostly 1.6 to 3 times too large."}, "notes": ["The gradients are those of the magnetic state, whose order, uneven filling of the orbitals or slight distortion can give a site a gradient or an asymmetry that the structure's symmetry forbids. An NQR line leaves out the hyperfine field of that order, which would split it."], "caution": "Some of these results are doubtful; see the notes after them.", "values": {"sites": null}, "structure": {"cell": {"a": 3.162, "c": 15.744}, "sites": [["Nb", "1a", 0, 0, 0], ["Nb", "2g", 0, 0, 0.2005], ["Nb", "2g", 0, 0, 0.4036], ["V", "1d", 0.5, 0.5, 0.5], ["Ru", "2h", 0.5, 0.5, 0.1001], ["Ru", "2h", 0.5, 0.5, 0.2979]], "relaxed_in": "r²SCAN", "starting_structure": "a calculated one from the Alexandria database"}, "ground_state": {"method": "r²SCAN", "program": "dft", "energy_above_hull_meV_per_atom": 71, "magnetic_order": "antiferromagnetic", "kind_of_order_is_decided_in_this_method": false}, "notes_on_the_results": {"notes": ["The gradients are for atoms at rest. Vzz is the tensor's principal value of largest size, in 10²¹ V/m², and η its asymmetry. C_Q is the size of eQVzz/h, for ⁹³Nb, which has spin 9/2 and Q = −320 mb (Stone, IAEA, INDC(NDS)-0833, 2021). A site's number counts its element's sites in the structure's order. None is given as a value, since a gradient at Nb didn't settle.", "The gradient at Nb1 didn't settle, since its Vzz of about +0.24 changes by 0.07 on a coarser mesh of k-points.", "At Nb2, Vzz = +0.66 along c and η = 0, so ⁹³Nb has C_Q = 5.11 MHz and its highest NQR line at 0.852 MHz. A coarser mesh of k-points changes it by 14%.", "At Nb3, Vzz = −0.84 along c and η = 0, so ⁹³Nb has C_Q = 6.48 MHz and its highest NQR line at 1.08 MHz. A coarser mesh of k-points changes it by 9%.", "By Löwdin's projections, Nb2's d orbitals hold 4.13 electrons, and dxy + dx²−y² − (dxz + dyz)/2 − dz² is +0.01, with z along the axis of Vzz; Nb3's d orbitals hold 4.29 electrons, and dxy + dx²−y² − (dxz + dyz)/2 − dz² is 0.00, with z along the axis of Vzz. These counts move charge from anions to cations, so they compare only between sites with like neighbours, and to about 0.03 electron. A positive imbalance makes Vzz more positive, but uneven p orbitals, which aren't counted, often outweigh it.", "Vzz at other sites: V +3.78, Ru1 −1.04, Ru2 −2.58.", "At another element's site that isn't called unsure, a coarser mesh of k-points may change the gradient by up to a quarter, or by 0.04 × 10²¹ V/m² where it is small.", "The remaining notes are on the crystal's structure and ground state.", "Started from a learned potential's guess instead, DFT relaxes the crystal into another form, with space group P4/mmm and 15.79 Å³ per atom, which is 4 meV per atom lower.", "The magnetic order is undecided, since the lowest states are too close to rank with confidence. DFT often gives a metal weak moments that the real one lacks, so this one's may not be real.", "The ground state leaves out spin–orbit coupling, which is strong on Ru, and can change or remove the moments, and with them the order and any gap."]}, "run_times": {"this_property": ["r²SCAN single point with electric field gradients, 2 runs (20 atoms, spin-polarised): 51 s (288 k-points) and 2.1 min (578 k-points) on 16 vCPUs (Intel Xeon).", "r²SCAN single point (20 atoms, 288 k-points, spin-polarised): 27 s on 16 vCPUs (AMD EPYC).", "Together these used 55 vCPU-minutes."]}}